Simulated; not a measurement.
{"formula": "Na2HgZnF8", "space_group": "P-1", "property": "refractive index and optical absorption", "method": {"name": "r²SCAN by independent particles, moved to HSE06's gap, without excitons, local fields, phonons or spin–orbit coupling", "program": "dft", "known_error": "We have no test on magnets, and in our tests on 54 other crystals with direct gaps over 1.2 eV, it missed the refractive index measured below the gap by 3% on average."}, "notes": ["Spin–orbit coupling, which is left out, narrows the band gap by an estimated 0.07 eV, and may move the onsets by as much.", "The onsets share the error of HSE06's gap. We have no test on such magnets, and in our tests on 44 magnetic insulators of 3d metals HSE06 missed the measured gap by 0.7 eV on average.", "The remaining notes are on the crystal's structure and ground state.", "r²SCAN can choose the wrong magnetic order, or give one to a crystal that really has none."], "caution": "Some of these results are doubtful; see the notes after them.", "structure": {"cell": {"a": 4.903, "b": 4.956, "c": 6.901, "alpha": 85.94, "beta": 86.52, "gamma": 86.52}, "sites": [["Na", "2i", 0.5028, 0.4985, 0.264], ["Hg", "1a", 0, 0, 0], ["Zn", "1b", 0, 0, 0.5], ["F", "2i", 0.1683, 0.2034, 0.2949], ["F", "2i", 0.1689, 0.1892, 0.7449], ["F", "2i", 0.2894, 0.7463, 0.4949], ["F", "2i", 0.3148, 0.7131, 0.9985]], "relaxed_in": "r²SCAN", "starting_structure": "a calculated one from the Alexandria database"}, "values": {"refractive_index_at_long_wavelengths": 1.84, "electronic_permittivity": 3.4, "refractive_index_at_589_nm": 2.19, "refractive_index_at_589_nm_by_polarisation": {"at 45° from a": 1.48, "at 27° from c": 1.95, "at 42° from b": 2.9}, "birefringence_at_long_wavelengths": 0.666, "birefringence_at_589_nm": 1.425, "abbe_number": null, "onset_of_direct_absorption_at_1_per_μm_eV": 1.56, "onset_above_band_gap_eV": 0.0, "onset_of_direct_absorption_at_10_per_μm_eV": 1.56, "direct_absorption_at_589_nm_per_μm": 0, "efficiency_of_an_ideal_solar_cell_0.5_μm_thick_by_direct_absorption_percent": 17.8}, "ground_state": {"method": "r²SCAN", "program": "dft", "energy_above_hull_meV_per_atom": 32, "magnetic_order": "antiferromagnetic"}, "notes_on_the_results": {"notes": ["Every transition is moved up by 1.20 eV, which makes the least direct gap 1.56 eV, as in HSE06. That is also its band gap, to within 0.02 eV.", "The transition across r²SCAN's least direct gap is weak: its Kane energy 2|p|²/m is 0.02 eV, as a mean over polarisations. No transition at that point up to 3.0 eV higher has a mean Kane energy of 1 eV. But absorption is strong just above that gap, so the transition across the least direct gap doesn't describe the edge.", "Some polarisation reaches 1 per μm at 1.56 eV, but from 1.77 to 2.18 eV none does, and only at 2.30 eV do they all. The first polarisation lies at 34° from a and the last at 43° from b, 54° apart. In between, the strongest absorption falls back to 0.00 per μm, at 1.85 eV.", "Up to 9 eV, the mean ε₂, smoothed by 0.1 eV, has 5 peaks, of which the lowest in energy and the most prominent are 3.4 at 2.3 eV, 1.4 at 2.8 eV, 4.5 at 4.2 eV and 4.1 at 4.9 eV.", "The mean index doesn't rise from 656 nm to 486, where it is 1.81 and 1.58, so it has no Abbe number.", "Sunlight (AM1.5G) offers 27.2 mA/cm² above the band gap of 1.55 eV, of which a film 500 nm thick on a mirror, with no reflection at its front, absorbs 15.6. With only the radiative loss of a perfect absorber with that gap, a film's efficiency would be 17.8%. That is as uncertain as the absorption near the edge.", "The shift exceeds the gap that it corrects, so the strength of the absorption near the edge is uncertain. Where that absorption is strong, the index is uncertain too, even at long wavelengths. In a magnet one shift for all transitions is crude, and those within an ion's own shell, which colour many such crystals, are missing. If p, d or f levels of Hg form a band edge, spin–orbit coupling mixes them, which can brighten a weak or forbidden transition, though not one that parity forbids, and can shrink the spread between polarisations.", "A weaker band lies below the main absorption, and the onset at 1 per μm may be either's.", "The remaining notes are on the crystal's structure and ground state.", "In r²SCAN, a gap as narrow as this crystal's is often half the real one, or less."]}, "run_times": {"this_property": ["HSE06 single point with band energies (24 atoms, 30 k-points, bands at 10 k-points, spin-polarised): 82 s on 16 vCPUs (Intel Xeon).", "r²SCAN single point with independent-particle optics (24 atoms, 288 k-points, 72-point k-mesh for the optics, 178 bands, k·p interpolation between the k-points, spin-polarised): 2.2 min on 16 vCPUs (Intel Xeon).", "r²SCAN single point with independent-particle optics (24 atoms, 288 k-points, 1 k-point for the optics, 28 empty bands, spin-polarised): 1.9 min on 16 vCPUs (Intel Xeon).", "Together these used 88 vCPU-minutes."]}}